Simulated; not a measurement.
{"formula": "Tb3Cu3Sb4", "space_group": "I-43d", "property": "point defect", "of": {"defect": "Cu vacancy"}, "method": {"name": "HSE06 supercell at one k-point, with the atoms held where r²SCAN left them after a search in PBEsol, and corrected for its size", "program": "VASP 6.6.1, with our DFT code for the band gap and the permittivities, and pydefect 0.10.1 for the correction"}, "notes": ["A shallow level's depth isn't the hybrid's own, since the model takes its mass and permittivity from the study in r²SCAN.", "The remaining notes are on the crystal's structure and ground state.", "Tb is calculated as trivalent, with its 4f electrons held in the core, so their moment and levels are left out. Its PAW file is pslibrary's, regenerated with an added f projector that was set by agreement with VASP.", "With spin–orbit coupling a gap in r²SCAN is usually too narrow, so it needn't be nearer the real one than the gap without.", "The ground state's values with spin–orbit coupling are our DFT code's without it, plus the changes that VASP finds in r²SCAN, since our DFT code can't add it with our PAW files that hold 4f electrons in the core."], "caution": "Some of these results are doubtful; see the notes after them.", "structure": {"cell": {"a": 9.564}, "sites": [["Tb", "12a", 0.375, 0, 0.25], ["Cu", "12b", 0.875, 0, 0.25], ["Sb", "16c", 0.0787, 0.0787, 0.0787]], "relaxed_in": "r²SCAN", "starting_structure": "a calculated one from the Materials Project"}, "values": {"host_band_gap_eV": 0.58, "stable_charges": [0, -1], "transition_levels": [{"charges": "0/-1", "above_valence_band_eV": 0.01, "below_conduction_band_eV": 0.56, "kind": "shallow acceptor"}]}, "ground_state": {"method": "r²SCAN", "program": "our DFT code", "energy_above_hull_meV_per_atom": 0, "magnetic_order_without_4f_moments": "none"}, "notes_on_the_results": {"notes": ["Charges from +1 to −1 were calculated, in a supercell of 60 atoms whose images lie 9.6 Å apart. There, at one mean-value k-point, away from Γ, VASP relaxed five defect structures with PBEsol, and then, with r²SCAN, the best at each charge that the defect held. A relaxation stops, often at its first step in the second functional, once it is predicted to gain under 4 meV more in the first or 8 meV in the second, and that gain is counted. One that runs out of steps may have up to 50 meV left. The size correction (after Kumagai and Oba) uses a static permittivity of 27, from our DFT code's perturbation theory with r²SCAN. That functional gives this crystal a direct gap of only 0.46 eV, so the permittivity is a rough one, from a coarse k-mesh that avoids the points of high symmetry.", "VASP then ran HSE06 on two of the defect's structures and on the perfect cell, with the atoms held. Those are the states that were stable in r²SCAN or might become so, and the hybrid hasn't tested any other charge. The valence-band top is the perfect cell's highest level, moved by r²SCAN's step from its k-point to the true top, and the gap of 0.6 eV is HSE06's by our DFT code. These values leave out spin–orbit coupling, which narrows the ground state's gap by 0.10 eV. The 4f electrons of Tb are held in the core, so any band edge, level or trapping that they would bring is left out.", "As the Fermi level rises through the gap, the defect's charge goes from 0 to −1. (0/−1) is shallow: no deeper state of its hole was found, and a hydrogen-like model with a calculated band mass of 0.72 free-electron masses binds it by roughly 0.013 eV. No positive state was found to be stable in the gap.", "Counting from the valence-band top, the study from r²SCAN's energies, in the same gap, has (0/−1) shallow, about 0.013 eV from the valence-band top by a hydrogen-like model.", "At a charge of −1, its 4 nearest Sb (at first 2.65 Å away) move by under 0.05 Å on average, and its 4 nearest Tb (at first 2.93 Å away) move about 0.15 Å inwards.", "In HSE06 some of the charge is in a band at a charge of 0, so that state is left out.", "These further numbers aren't settled. A state at a charge of 0 isn't counted, since some of the charge is in a band. If it is counted, then by HSE06's own states, at 0 and −1, (0/−1) lies 0.11 eV above the valence-band top. The energy of so spread a hole depends on the cell. At its one k-point, the perfect crystal's highest filled level lies 0.14 eV below the valence-band top, and the hole gains up to 0.10 eV by exchange with itself.", "The remaining notes are on the crystal's structure and ground state.", "The ground state's band edges weren't searched for again with spin–orbit coupling, so its gap with that may be too wide.", "Without spin–orbit coupling, a narrow gap in r²SCAN of a compound of Sb, Te, Hg or Tl can be too wide as well as too narrow."], "on_the_method": {"known_error": "This sort of defect wasn't checked systematically, but donors' levels deeper than 0.1 eV were 0.3 eV from measured ones on average, and anion vacancies' 0.5 eV."}}, "run_times": {"this_property": ["Our DFT code, r²SCAN single point (20 atoms, 3×3×3 k-mesh): 27 s on 4 vCPUs (Intel Xeon).", "Our DFT code, HSE06 single point with band energies (20 atoms, 32 k-points, bands at 1 k-point): 5.8 min on 16 vCPUs (Intel Xeon).", "Our DFT code, r²SCAN single point with band energies (20 atoms, 4×4×4 k-mesh, bands at 4 k-points): 62 s on 4 vCPUs (Intel Xeon).", "Our DFT code, r²SCAN DFPT permittivity and Born charges with their ground state (20 atoms, 3×3×3 k-mesh): 4.4 min on 16 vCPUs (AMD EPYC).", "Our DFT code, r²SCAN DFPT Γ-point phonons with their ground state (20 atoms, 3×3×3 k-mesh): 13 min on 16 vCPUs (AMD EPYC).", "pydefect, finite-size charge corrections, 5 runs: 1 to 3 s each on 4 vCPUs, summing to 9 s.", "Its runs, timed or not, include those on the perfect crystal, and the semilocal search for the defect's structures."]}}